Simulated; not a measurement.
{"formula": "Gd4GaSbS9", "space_group": "Aea2", "property": "magnetic ordering temperature, exchange couplings and magnons", "method": {"name": "r²SCAN fit to collinear orders' energies, with a classical Monte Carlo", "program": "The DFT code and UppASD 6.0.2", "known_error": "Our tests had too few crystals with such spins to give its error."}, "notes": ["These values belong to the calculated collinear order, which may well not be the real one, and another order would have others.", "The couplings are from the energies of collinear orders, with the relaxed crystal held. 39 runs were made, in cells of up to 120 atoms. The k-meshes have 4 to 8 points.", "The Curie–Weiss temperature is much rougher than an ordering temperature, and can have the wrong sign where couplings compete.", "A coupling's neighbours are the number of such pairs that an atom of its first site has, on average.", "With the same couplings, quantum spins S would have mean-field and Curie–Weiss temperatures (S + 1)/S times as large as these classical ones.", "The model leaves out the spins' dipolar energy, which matters where they order at a few kelvin.", "An element's sites are numbered as they come in the structure.", "The values leave out spin–orbit coupling.", "The remaining notes are on the crystal's structure and ground state.", "The gap in r²SCAN is typically 20 to 30% too narrow, by our tests.", "r²SCAN can choose the wrong magnetic order, or give one to a crystal that really has none."], "caution": "Some of these results are doubtful; see the notes after them.", "structure": {"cell": {"a": 13.603, "b": 13.979, "c": 14.227}, "sites": [["Gd", "8b", 0.0995, 0.1719, 0], ["Gd", "8b", 0.1041, 0.1102, 0.4509], ["Gd", "8b", 0.185, 0.1661, 0.718], ["Gd", "8b", 0.1878, 0.3906, 0.4909], ["Ga", "8b", 0.0909, 0.3951, 0.227], ["Sb", "8b", 0.1141, 0.4213, 0.7633], ["S", "4a", 0, 0, 0.0069], ["S", "4a", 0, 0, 0.6359], ["S", "8b", 0.011, 0.1925, 0.8198], ["S", "8b", 0.0697, 0.2536, 0.5747], ["S", "8b", 0.0812, 0.0936, 0.2543], ["S", "8b", 0.0997, 0.4097, 0.935], ["S", "8b", 0.1882, 0.3019, 0.1324], ["S", "8b", 0.1977, 0.4865, 0.3143], ["S", "8b", 0.2451, 0.2326, 0.3861], ["S", "8b", 0.247, 0.0581, 0.0702]], "relaxed_in": "r²SCAN", "starting_structure": "a measured one from the Crystallography Open Database"}, "values": {"neel_temperature_K": null, "mean_field_temperature_K": null, "curie_weiss_temperature_K": -9.5, "model_keeps_the_order": null, "magnon_bandwidth_meV": null, "mean_spins_with_what_they_induce_μB": {"Gd1": 7.0, "Gd2": 7.0, "Gd3": 7.0, "Gd4": 7.0}, "chief_couplings": [{"pair": "Gd1–Gd4", "distance_Å": 4.01, "neighbours": 1, "spins": "opposed", "J_meV": -0.13}, {"pair": "Gd1–Gd4", "distance_Å": 4.11, "neighbours": 1, "spins": "parallel", "J_meV": -0.13}, {"pair": "Gd1–Gd4", "distance_Å": 4.21, "neighbours": 1, "spins": "opposed", "J_meV": -0.19}, {"pair": "Gd2–Gd3", "distance_Å": 4.03, "neighbours": 1, "spins": "opposed", "J_meV": -0.39}, {"pair": "Gd2–Gd3", "distance_Å": 4.45, "neighbours": 1, "spins": "parallel", "J_meV": 0.13}, {"pair": "Gd2–Gd4", "distance_Å": 4.12, "neighbours": 1, "spins": "opposed", "J_meV": -0.3}, {"pair": "Gd2–Gd4", "distance_Å": 4.21, "neighbours": 1, "spins": "parallel", "J_meV": -0.21}, {"pair": "Gd2–Gd4", "distance_Å": 5.69, "neighbours": 1, "spins": "opposed", "J_meV": -0.2}, {"pair": "Gd1–Gd3", "distance_Å": 4.18, "neighbours": 1, "spins": "parallel", "J_meV": -0.14}, {"pair": "Gd1–Gd3", "distance_Å": 4.27, "neighbours": 1, "spins": "opposed", "J_meV": -0.16}, {"pair": "Gd1–Gd3", "distance_Å": 5.45, "neighbours": 1, "spins": "opposed", "J_meV": -0.53}, {"pair": "Gd1–Gd2", "distance_Å": 4.18, "neighbours": 1, "spins": "parallel", "J_meV": -0.17}, {"pair": "Gd1–Gd2", "distance_Å": 4.18, "neighbours": 1, "spins": "parallel", "J_meV": -0.14}, {"pair": "Gd3–Gd4", "distance_Å": 5.28, "neighbours": 1, "spins": "opposed", "J_meV": -0.42}, {"pair": "Gd3–Gd4", "distance_Å": 5.32, "neighbours": 1, "spins": "opposed", "J_meV": -0.58}, {"pair": "Gd3–Gd4", "distance_Å": 5.47, "neighbours": 1, "spins": "parallel", "J_meV": -0.3}, {"pair": "Gd1–Gd1", "distance_Å": 5.52, "neighbours": 1, "spins": "opposed", "J_meV": -1.39}, {"pair": "Gd4–Gd4", "distance_Å": 5.95, "neighbours": 1, "spins": "opposed", "J_meV": -0.74}]}, "ground_state": {"method": "r²SCAN", "program": "dft", "energy_above_hull_meV_per_atom": 0, "magnetic_order": "antiferromagnetic", "kind_of_order_is_decided_in_this_method": false}, "notes_on_the_results": {"notes": ["They are fitted to E = −Σ J e·e over pairs of unit vectors, so a positive J favours parallel spins. There are 25 couplings, out to 7.3 Å, which take in those of longer bonds. Of the couplings, 7 are too small to tell from none, and taken as none. The fit has no separate term for 11 bonds within that reach, the shortest at 6.02 Å, so their couplings are either missing or taken in by others. The fit misses the energies by 0.04 meV per spin, where those energies span 2.0 meV per spin. So large a misfit could hide weak couplings that matter, so the results are rough.", "All of one atom's couplings add up to: Gd1 +1.82, Gd2 +0.50, Gd3 +1.77, Gd4 +1.92 meV. In such a sum each counts as positive where it favours this order. In the model, parallel spins lie 2.0 meV per spin above this order, with the structure held.", "Cooled in UppASD, the model ends in a spiral or canted state, 0.03 meV per spin below this order. That gain is 3.3% of the cooled state's energy. In that state the Gd1–Gd2 pairs at 4.18 Å that are parallel in this order have a mean cosine of −0.11, and the Gd3–Gd4 pairs at 5.47 Å that are parallel in this order have a mean cosine of −0.99. The gain is under twice what the fit misses its own energies by, so it doesn't show which state is really lower.", "In a classical Monte Carlo (UppASD) the cooled state orders at 3.0 K, against 7.4 K in mean field. Since that state isn't the collinear order that was calculated, neither of its temperatures is given as a value.", "The remaining notes are on the crystal's structure and ground state.", "The magnetic order is undecided, since the lowest states are too close to rank with confidence."]}, "run_times": {"this_property": ["r²SCAN single point, 39 runs (spin-polarised): from 27 s (60 atoms, 8 k-points) to 3.0 min (120 atoms, 4 k-points) on 16 vCPUs, summing to 48 min.", "UppASD, classical Heisenberg Monte Carlo temperature scan with the model's ground state (16 spins and 68 couplings per cell, supercells of some thousands of spins): 20 s on 16 vCPUs (Intel Xeon).", "Together these used 13 vCPU-hours."]}}